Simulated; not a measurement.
{"formula": "Rb2UHfO6", "space_group": "Fm-3m", "property": "relaxed structure and formation energy", "method": {"name": "r²SCAN", "program": "dft", "known_error": "On compounds of Pa to Cm in our tests, with or without rVV10, it missed over 50 measured formation enthalpies by 0.07 to 0.08 eV per atom and 147 volumes by 2.2% on average. Its competing phases and elements may have used any of our builds. Put on one zero, their energies agreed within 0.13 meV per atom in nine of ten, but about one magnetic run in fifty ended in another state."}, "notes": ["A learned potential took the relaxation's first steps, and DFT finished it. No distortion of lower symmetry was looked for, except any that an order of spins or orbitals brings, so the crystal may be unstable against one.", "The values with spin–orbit coupling rest on a further run, with no atom moved. All the others leave it out. With Pa to Cm we haven't tested the coupling's effect on the formation energy against measurement, and it can differ much between functionals and between programs.", "The hull is built from a list of measured and predicted phases of these elements, in the same method. Most of those were relaxed by a learned potential and then loosely by DFT, which in a few left the potential's cell as it was.", "In our tests the cohesive energies of 22 transition metals missed by 0.4 eV per atom on average, and a compound carries its elements' errors in proportion.", "In our tests the cohesive energies of Th to Cm missed by up to 1 eV per atom.", "The formation energy is relative to bcc Rb, α-U, hcp Hf and O₂ molecules.", "Our list of phases has no other structure of this formula, so none was compared.", "Uranium has no stable isotope, so this crystal is radioactive.", "Where empty 5f levels set the gap, that in r²SCAN can be far narrower than a hybrid functional's, and we haven't tested it against measurement.", "With spin–orbit coupling a gap in r²SCAN is usually too narrow, so it needn't be nearer the real one than the gap without."], "structure": {"cell": {"a": 8.419}, "sites": [["Rb", "8c", 0.25, 0.25, 0.25], ["U", "4a", 0, 0, 0], ["Hf", "4b", 0.5, 0.5, 0.5], ["O", "24e", 0.2497, 0, 0]], "relaxed_in": "r²SCAN", "before_relaxation": {"source": "a calculated one from the Alexandria database", "space_group": "Fm-3m", "cell": {"a": 8.477}, "sites": [["Rb", "8c", 0.25, 0.25, 0.25], ["U", "4a", 0, 0, 0], ["Hf", "4b", 0.5, 0.5, 0.5], ["O", "24e", 0.2498, 0, 0]]}}, "values": {"formation_energy_eV_per_atom": -3.1, "energy_above_hull_meV_per_atom": 30, "cohesive_energy_eV_per_atom": 6.14, "band_gap_eV": 2.19, "gap_is_direct": false, "least_direct_gap_eV": 2.21, "density_g_per_cm3": 7.61, "volume_Å3_per_atom": 14.92, "magnetic_order": "none", "formation_energy_with_spin_orbit_eV_per_atom": -3.124, "band_gap_with_spin_orbit_eV": 1.9, "least_direct_gap_with_spin_orbit_eV": 1.93, "dimensions_of_bonding": 3, "is_polar": false, "nearest_neighbours_Å": {"U–O": 2.1, "Hf–O": 2.11, "Rb–O": 2.98}, "neighbours": {"Rb": "12 O at 2.98 Å [RbO₁₂ cuboctahedron]", "U": "6 O at 2.10 Å [UO₆ octahedron]", "Hf": "6 O at 2.11 Å [HfO₆ octahedron]", "O": "1 U at 2.10 Å, 1 Hf at 2.11 Å and 4 Rb at 2.98 Å"}, "shortest_distances_of_other_pairs_Å": {"Rb–U": 3.65, "Rb–Hf": 3.65}, "lowest_mixture_of_other_formulas": [{"formula": "Rb2UO4", "space_group": "I4/mmm", "share_of_atoms": 0.7, "formation_energy_eV_per_atom": -2.842, "structure_is_from": "the Materials Project"}, {"formula": "HfO2", "space_group": "P2_1/c", "share_of_atoms": 0.3, "formation_energy_eV_per_atom": -3.802, "structure_is_from": "the Materials Project"}], "energy_above_that_mixture_meV_per_atom": 30}, "notes_on_the_results": {"notes": ["Through its 6 O, U shares corners with 6 Hf. Through its 6 O, Hf shares corners with 6 U. That count leaves out Rb.", "No moments survive from a start with parallel spins.", "The band gap is indirect, from a point near k = (1, 0.29, 0) to Γ. The least direct gap lies at Γ. Here k is in the reciprocal axes of the conventional cell."]}, "run_times": {"relaxation_and_ground_state": ["The learned potential PET-OMat, first guess at the structure, which DFT may not use (10 atoms): 5 s on 4 vCPUs (AMD EPYC).", "r²SCAN single point, 3 runs (10 atoms): from 6 s (4×4×4 k-mesh) to 11 s (4×4×4 k-mesh, spin-polarised) on 4 vCPUs (Intel Xeon), summing to 27 s.", "r²SCAN relaxation (10 atoms, 4×4×4 k-mesh, 4 steps): 17 s on 4 vCPUs (Intel Xeon).", "r²SCAN single point with band energies, 2 runs (10 atoms, 4×4×4 k-mesh): 8 s (bands at 13 k-points) and 13 s (bands at 33 k-points) on 4 vCPUs (Intel Xeon).", "r²SCAN+SOC single point with band energies (10 atoms, 4×4×4 k-mesh, bands at 8 k-points): 13 s on 4 vCPUs (Intel Xeon).", "r²SCAN+SOC single point with band energies (10 atoms, 4×4×4 k-mesh, with a search for the band edges over many further k-points): 7 s on 16 vCPUs (Intel Xeon).", "Together these used 7.4 vCPU-minutes."]}}